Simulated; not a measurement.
{"formula": "Fe6CoPt", "space_group": "P4/mmm", "property": "magnetic moments under pressure", "method": {"name": "r²SCAN, from cells of slightly less and more volume with the shape and atoms relaxed, at 0 K", "program": "dft", "known_error": "In our tests of r²SCAN on three strongly magnetic metals, the net moment's fall with pressure was within 12% of the measured one in two of them, but three times too small in YFe₂, and in 29 crystals whose d ln m/d ln V was 1 or more, another meta-GGA found no magnetic order in half, and typically differed by a factor of two in the rest."}, "notes": ["The values leave out spin–orbit coupling.", "The remaining notes are on the crystal's structure and ground state.", "r²SCAN puts the magnetic metals Cr, Fe and Co too low in energy beside many of their compounds, so one that has been made can seem unstable, most of all where that element is among its competing phases.", "r²SCAN can give a metal moments that are too large, or that the real one lacks, and can choose the wrong order."], "values": {"log_moment_slope_with_log_volume": 0.41, "hydrostatic_bulk_modulus_GPa": 199}, "structure": {"cell": {"a": 4.095, "c": 5.83}, "sites": [["Fe", "1a", 0, 0, 0], ["Fe", "1d", 0.5, 0.5, 0.5], ["Fe", "4i", 0, 0.5, 0.262], ["Co", "1b", 0, 0, 0.5], ["Pt", "1c", 0.5, 0.5, 0]], "relaxed_in": "r²SCAN", "starting_structure": "a calculated one from the Open Quantum Materials Database"}, "ground_state": {"method": "r²SCAN", "program": "dft", "energy_above_hull_meV_per_atom": 15, "magnetic_order": "ferromagnetic"}, "notes_on_the_results": {"notes": ["With 2% less and more volume (steps of 0.02 in ln V), and the shape and atoms relaxed, in the same magnetic order, the pressure changes by +4.18 and −3.77 GPa, which is a bulk modulus of 199 GPa. Each 1% of volume changes a by 0.34% and c by 0.31%.", "The integral of the spin density's size, which is 2.65 μB per atom, changes by −0.80% when squeezed and by +0.83% when stretched, so d ln m/d ln V is 0.41. The net moment changes by −0.105 and +0.114 μB per formula unit."]}, "run_times": {"this_property": ["r²SCAN relaxation in a fixed cell, 7 runs (8 atoms, 864 k-points, spin-polarised): from 12 s to 23 s (both of those: 3 steps) on 16 vCPUs (AMD EPYC), summing to 1.9 min."]}}